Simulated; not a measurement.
{"formula": "Ag5In6", "space_group": "C2/m", "property": "relaxed structure and formation energy", "method": {"name": "r²SCAN", "program": "dft", "known_error": "On alloys and other crystals with few anions or none in our tests, it missed measured formation enthalpies by 0.05 eV per atom and volumes by 1.5% on average. Its competing phases and elements may have used any of our builds. Put on one zero, their energies agreed within 0.13 meV per atom in nine of ten, but about one magnetic run in fifty ended in another state."}, "notes": ["A learned potential took the relaxation's first steps, and DFT finished it. No distortion of lower symmetry was looked for, except any that an order of spins or orbitals brings, so the crystal may be unstable against one.", "The hull is built from a list of measured and predicted phases of these elements, in the same method. Most of those were relaxed by a learned potential and then loosely by DFT, which in a few left the potential's cell as it was.", "In our tests the cohesive energies of 22 transition metals missed by 0.4 eV per atom on average, and a compound carries its elements' errors in proportion.", "The states at the Fermi level are averaged over about 0.1 eV.", "A label such as Ag1 counts that element's sites, in the structure's order.", "The formation energy is relative to fcc Ag and tetragonal In.", "Our list of phases has no other structure of this formula, so none was compared."], "structure": {"cell": {"a": 9.098, "b": 10.698, "c": 5.12, "beta": 106.74}, "sites": [["Ag", "2a", 0, 0, 0], ["Ag", "4g", 0, 0.275, 0], ["Ag", "4h", 0, 0.1351, 0.5], ["In", "4i", 0.3021, 0, 0.8095], ["In", "8j", 0.2099, 0.3459, 0.6961]], "relaxed_in": "r²SCAN", "before_relaxation": {"source": "a calculated one from the Alexandria database", "space_group": "C2/m", "cell": {"a": 9.252, "b": 10.758, "c": 5.183, "beta": 106.95}, "sites": [["Ag", "2a", 0, 0, 0], ["Ag", "4g", 0, 0.2744, 0], ["Ag", "4h", 0, 0.1349, 0.5], ["In", "4i", 0.3015, 0, 0.8029], ["In", "8j", 0.2088, 0.3453, 0.6997]]}}, "values": {"formation_energy_eV_per_atom": 0.009, "energy_above_hull_meV_per_atom": 71, "cohesive_energy_eV_per_atom": 2.6, "band_gap_eV": 0.0, "states_at_fermi_level_per_eV_per_atom": 0.34, "unenhanced_sommerfeld_coefficient_mJ_per_K2_per_mol_of_atoms": 0.8, "density_g_per_cm3": 8.55, "volume_Å3_per_atom": 21.69, "magnetic_order": "none", "dimensions_of_bonding": 3, "is_polar": false, "nearest_neighbours_Å": {"Ag–Ag": 2.89, "Ag–In": 2.89}, "neighbours": {"Ag1": "6 Ag at 2.94 Å and 6 In (4 at 3.12 and 2 at 3.17 Å) [cuboctahedron]", "Ag2": "6 In (2 at 2.89, 2 at 2.95 and 2 at 3.00 Å) and 3 Ag (1 at 2.94 and 2 at 2.97 Å)", "Ag3": "5 Ag (1 at 2.89, 2 at 2.94 and 2 at 2.97 Å) and 6 In (2 at 2.94, 2 at 3.09 and 2 at 3.11 Å)", "In1": "5 Ag (2 at 3.00, 2 at 3.11 and 1 at 3.17 Å) and 5 In (2 at 3.04, 2 at 3.05 and 1 at 3.57 Å)", "In2": "5 Ag at 2.89 to 3.12 Å and 5 In at 3.04 to 3.62 Å [1 more Ag at 3.61 Å]"}, "lowest_mixture_of_other_formulas": [{"formula": "AgIn2", "space_group": "Fm-3m", "share_of_atoms": 0.709, "formation_energy_eV_per_atom": -0.066, "structure_is_by_analogy": true}, {"formula": "Ag3In", "space_group": "Pmmn", "share_of_atoms": 0.291, "formation_energy_eV_per_atom": -0.054, "structure_is_by_analogy": true}], "energy_above_that_mixture_meV_per_atom": 71}, "notes_on_the_results": {"notes": ["The AgIn₂ in the mixture lies 19 meV per atom below a measured form, which is in space group I4/mcm (COD 1509415).", "The relaxed crystal is itself among the listed phases, one from Alexandria.", "No lower state came from starting with parallel spins."]}, "run_times": {"relaxation_and_ground_state": ["The learned potential PET-MAD, first guess at the structure, which DFT may not use (11 atoms): 16 s on 4 vCPUs (AMD EPYC).", "r²SCAN single point, 2 runs (11 atoms): 18 s (45 k-points, spin-polarised) and 19 s (144 k-points, light settings) on 4 vCPUs (Intel Xeon).", "r²SCAN single point, 3 runs (11 atoms): from 8 s (420 k-points) to 14 s (144 k-points, spin-polarised, light settings) on 16 vCPUs, summing to 33 s.", "r²SCAN relaxation, 2 runs (11 atoms): 31 s (175 k-points, 12 steps) and 92 s (420 k-points, 8 steps) on 16 vCPUs (Intel Xeon).", "r²SCAN single point with band energies (11 atoms, 200 k-points, bands at 285 k-points): 38 s on 16 vCPUs (Intel Xeon).", "Together these used 55 vCPU-minutes."]}}